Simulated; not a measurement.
{"formula": "K3NaOs2O9", "space_group": "P6_3/mmc", "property": "magnetic ground state among collinear orders", "method": {"name": "r²SCAN", "program": "dft", "known_error": "On oxides and halides that come out as metals without a U in our tests, it told rightly whether a magnet has a net moment or is an antiferromagnet in 25 of 44, and gave moments to 32 of 38 that have no magnetic order. Its competing phases and elements may have used any of our builds. Put on one zero, their energies agreed within 0.13 meV per atom in nine of ten, but about one magnetic run in fifty ended in another state."}, "notes": ["The moments are spins alone, and a site's is that within a sphere whose radius is about 0.4 of its atom's shortest bond. That holds only a third to three quarters of a 4d or 5d ion's spin.", "A label such as O1 counts that element's sites, in the structure's order.", "The values with spin–orbit coupling rest on a further run, with no atom moved and the spins started along c. All the others leave it out.", "Without a U, r²SCAN can turn an insulating oxide or halide with moments into a metal.", "The magnetic orders were compared without spin–orbit coupling, which is strong on Os, and can change which is lowest.", "r²SCAN can give a metal moments that are too large, or that the real one lacks, and can choose the wrong order."], "caution": "Some of these results are doubtful; see the notes after them.", "values": {"magnetic_order": "antiferromagnetic", "kind_of_order_is_decided_in_this_method": false, "net_moment_μB_per_formula_unit": 0.0, "site_moments_μB": {"Os": [0.35, -0.35], "O1": [0.03, -0.03], "O2": [0.13, -0.13, 0.06, -0.06]}, "with_spin_orbit": {"sizes_of_spin_moments_μB": {"Os": 0.33}}, "without_it_on_the_same_k_points": {"sizes_of_spin_moments_μB": {"Os": 0.35}}, "list_of_orders": [{"order": "parallel spins", "energy_meV_per_magnetic_atom": 0}, {"order": "the ground state's order (spins opposed in none of the Os–Os pairs at 2.87 Å and 1/3 at 5.49 Å)", "energy_meV_per_magnetic_atom": 1.6}, {"order": "spins opposed in none of the Os–Os pairs at 2.87 Å and 2/3 at 5.49 Å", "energy_meV_per_magnetic_atom": 4.7}, {"order": "spins opposed in none of the Os–Os pairs at 2.87 Å and all at 5.49 Å", "energy_meV_per_magnetic_atom": 11.9}, {"order": "spins opposed in all of the Os–Os pairs at 2.87 Å and none at 5.49 Å (0.2 μB on Os)", "energy_meV_per_magnetic_atom": 89}]}, "structure": {"cell": {"a": 5.971, "c": 14.316}, "sites": [["K", "2b", 0, 0, 0.25], ["K", "4f", "1/3", "2/3", 0.1061], ["Na", "2a", 0, 0, 0], ["Os", "4f", "1/3", "2/3", 0.6496], ["O", "6h", 0.531, 0.062, 0.25], ["O", "12k", 0.1814, 0.3628, 0.5912]], "relaxed_in": "r²SCAN", "starting_structure": "a measured one from the Crystallography Open Database"}, "ground_state": {"method": "r²SCAN", "program": "dft", "energy_above_hull_meV_per_atom": 0}, "notes_on_the_results": {"notes": ["By their coarse meshes of k-points, the list's energies can be several meV off.", "The magnetic order is undecided, since the lowest states are too close to rank with confidence. One of them has a net moment of 2.0 μB per formula unit, and the values are for another. Spins are parallel out to 2.87 Å, and opposed in 1/3 of the Os–Os pairs at 5.50 Å and in 2/3 at 5.97 Å. The spins form (100) layers 1.7 to 3.4 Å apart, two up and two down.", "This is the lowest state found from 13 collinear starts. The list's distances and energies, per Os, are from rougher runs with fewer k-points, on the structure relaxed from parallel spins. With the two compared states relaxed and with the full k-points, this state lies 3.2 meV per Os below parallel spins. The list leaves out further states, from +51 up.", "In its magnetic order, a distortion strains the crystal by up to 0.5% and shifts atoms by up to 0.09 Å, which is averaged out in the structure that is given.", "Spin–orbit coupling takes the ground state's density of states at the Fermi level from 0.13 to 0.21 per eV per atom."]}}